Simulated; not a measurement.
{"formula": "Cr3NbS8", "space_group": "R-3m", "property": "band gap", "method": {"name": "HSE06, without phonons or spin–orbit coupling", "program": "dft", "known_error": "In our tests HSE06 left no gap in two magnets that are measured to have one of about 1 eV or more."}, "notes": ["The calculation keeps the crystal's symmetry, so it could miss a gap that needs orbitals or charges to order, or atoms to pair.", "The remaining notes are on the crystal's structure and ground state.", "Without a U, r²SCAN can turn an insulating sulfide or selenide with moments into a metal, as r²SCAN did GaV₄S₈ in our tests, though most such metals had no gap in HSE06 either.", "r²SCAN can give a metal moments that are too large, or that the real one lacks, and can choose the wrong order."], "values": {"band_gap_eV": 0.0}, "structure": {"cell": {"a": 6.913, "c": 16.404}, "sites": [["Cr", "9d", 0.5, 0, 0.5], ["Nb", "3a", 0, 0, 0], ["S", "6c", 0, 0, 0.2451], ["S", "18h", 0.1671, 0.8329, 0.5802]], "relaxed_in": "r²SCAN", "starting_structure": "a calculated one from the Materials Project"}, "ground_state": {"method": "r²SCAN", "program": "dft", "energy_above_hull_meV_per_atom": 111, "band_gap_eV": 0.0, "magnetic_order": "ferromagnetic"}, "notes_on_the_results": {"notes": ["Neither spin has a gap at the Fermi level in HSE06."]}, "run_times": {"this_property": ["HSE06 single point with band energies, 2 runs (12 atoms, 4×4×4 k-mesh, bands at 6 k-points, spin-polarised): 2.5 to 3.3 min each on 16 vCPUs.", "PBEsol+U single point, 6 runs (12 atoms, 16 k-points, spin-polarised): 3 to 10 s each on 4 vCPUs, summing to 37 s.", "PBEsol+U search for the lowest filling of the orbitals (12 atoms, 16 k-points, spin-polarised, light settings): 4 s on 4 vCPUs (Intel Xeon 6975P-C).", "Together these used 96 vCPU-minutes."]}}